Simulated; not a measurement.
{"formula": "K3HoSi3O9", "space_group": "Pmn2_1", "property": "refractive index and optical absorption", "method": {"name": "r²SCAN by independent particles, moved to HSE06's gap, without excitons, local fields, phonons or spin–orbit coupling", "program": "our DFT code", "known_error": "We have no test with 4f electrons held in the core, and in our tests on 54 other crystals with direct gaps over 1.2 eV, it missed the refractive index measured below the gap by 3% on average."}, "notes": ["The 4f electrons of Ho are held in the core, so every transition from or to them is missing, and the real crystal can absorb light below these onsets.", "The remaining notes are on the crystal's structure and ground state.", "Ho is calculated as trivalent, with its 4f electrons held in the core, so their moment and levels are left out. Its PAW file is pslibrary's, regenerated with an added f projector that was set by agreement with VASP.", "The gap in r²SCAN is usually too narrow, but the 4f levels that are left out, above all Pr's and Tb's, can really lie inside a wide gap, and make the real one narrower still."], "caution": "The crystal's structure or ground state is in some doubt; see the notes after the results.", "values": {"refractive_index_at_long_wavelengths": 1.56, "electronic_permittivity": 2.43, "refractive_index_at_589_nm": 1.57, "refractive_index_at_589_nm_by_polarisation": {"along a": 1.57, "along b": 1.58, "along c": 1.57}, "birefringence_at_long_wavelengths": 0.012, "birefringence_at_589_nm": 0.013, "abbe_number": 64, "onset_of_direct_absorption_at_1_per_μm_eV": 6.02, "onset_above_band_gap_eV": 0.53, "onset_of_direct_absorption_at_10_per_μm_eV": 8.0, "direct_absorption_at_589_nm_per_μm": 0, "efficiency_of_an_ideal_solar_cell_0.5_μm_thick_by_direct_absorption_percent": 0.0}, "structure": {"cell": {"a": 13.83, "b": 5.811, "c": 12.822}, "sites": [["K", "2a", 0, 0.1621, 0], ["K", "2a", 0, 0.2214, 0.2577], ["K", "2a", 0, 0.8081, 0.7142], ["K", "2a", 0, 0.8118, 0.4642], ["K", "4b", 0.2086, 0.343, 0.776], ["Ho", "4b", 0.2401, 0.8341, 0.6113], ["Si", "4b", 0.1099, 0.3138, 0.5198], ["Si", "4b", 0.115, 0.6646, 0.0913], ["Si", "4b", 0.215, 0.8356, 0.8985], ["O", "2a", 0, 0.3292, 0.4655], ["O", "2a", 0, 0.7257, 0.1016], ["O", "4b", 0.1167, 0.0842, 0.5885], ["O", "4b", 0.131, 0.5515, 0.5796], ["O", "4b", 0.1367, 0.6733, 0.9638], ["O", "4b", 0.1351, 0.408, 0.1329], ["O", "4b", 0.1691, 0.8667, 0.1528], ["O", "4b", 0.1775, 0.288, 0.4137], ["O", "4b", 0.1873, 0.8211, 0.7775], ["O", "4b", 0.2135, 0.0903, 0.9472]], "relaxed_in": "r²SCAN", "starting_structure": "a calculated one from the Materials Project"}, "ground_state": {"method": "r²SCAN", "program": "our DFT code", "energy_above_hull_meV_per_atom": 7, "magnetic_order_without_4f_moments": "none"}, "notes_on_the_results": {"notes": ["Every transition is moved up by 0.95 eV, which makes the least direct gap 5.49 eV, as in HSE06. That is also its band gap.", "The transition across r²SCAN's least direct gap, at Γ, is weak: its Kane energy 2|p|²/m is 0.01 eV, as a mean over polarisations (0.00 along a, 0.02 along b and 0.01 along c). That is summed over the 2 transitions within about 0.03 eV of the lowest. The first transition at that point whose mean Kane energy is 1 eV or more lies 2.47 eV higher.", "Direct absorption that is under 1 per μm, but can still matter in a thick piece, begins at the least direct gap of 5.49 eV.", "Some polarisation reaches 1 per μm at 5.99 eV, and at 6.29 eV all of them do, a spread of 0.30 eV. By axis, it is first reached at 5.99 eV along a, 6.29 eV along b and 6.03 eV along c.", "Up to 12 eV, the mean ε₂, smoothed by 0.1 eV, has peaks of 2.2 at 9.2 eV and 2.3 at 10.2 eV.", "The onsets share the error of HSE06's gap. In our tests on crystals other than halides to which it gave 4 to 6 eV, HSE06 missed 14 measured band gaps by 0.4 eV on average, nearly always too narrow, and 28 edges of absorption by as much, either way.", "The remaining notes are on the crystal's structure and ground state.", "Learned potentials relaxed some other structures of this formula and put them higher, and DFT didn't calculate them, so one may still be lower."]}, "run_times": {"this_property": ["Our DFT code, HSE06 single point with band energies (64 atoms, 6 k-points, bands at 6 k-points): 8.9 min on 32 vCPUs (AMD EPYC).", "Our DFT code, r²SCAN single point with independent-particle optics (64 atoms, 16 k-points, 8-point k-mesh for the optics, 437 bands, k·p interpolation between the k-points): 82 s on 16 vCPUs (AMD EPYC).", "Our DFT code, r²SCAN single point with independent-particle optics (64 atoms, 16 k-points, 1 k-point for the optics, 148 empty bands): 81 s on 16 vCPUs (AMD EPYC).", "Together these used 5.5 vCPU-hours."]}}